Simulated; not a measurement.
{"material": "Cu₉Al₄ with Sb on 6 of 16 Al sites", "family": "alloyed compounds of solder joints and wire bonds", "design": {"compound": "Cu9Al4", "pad_additive": "none", "pad_percent": 20, "solder_additive": "Sb", "solder_percent": 40}, "formula": "Cu18Al5Sb3", "started_from": "a structure of the plain compound from a list of calculated crystals, which a learned potential may have relaxed", "space_group_of_that_start": "P-43m", "method": "r²SCAN, at 0 K, with the cell and atoms relaxed and without spin–orbit coupling", "check_against_measurements": {"summary": "For plain compounds the change of volume passed its check against diffraction, where differences between two missed by 1.6 percentage points (root mean square, 106 crystals), or 2.1 for those of Fe and Co (19). So did an additive's effect on it in alloys without Fe or Co, missing by 0.8 in 10 series. The heat was compared with calorimetry on 52 crystals, and on 11 additions, whose effects it missed by 3.7 kJ for each mole of atoms, against a bar of 2.5, and the energy above rivals is unchecked.", "properties": {"change of volume": {"bar": "missed, with an error in an additive's effect of 1.01 percentage points in alloys with Fe or Co, the only ones that missed, against a bar of 1 and 1.7 for predicting no change", "least_change_taken_as_resolved": "2.2 percentage points"}, "heat of reaction": {"bar": "missed, with an error in a change of 11 kJ for each mole of atoms, against a bar of 8 and 27 for predicting no change", "least_change_taken_as_resolved": "11.1 kJ/mol of atoms"}}}, "warnings": "The compound is in the lowest of the ordered structures that were tried, which isn't always the one that is known, and it may form only when hot or under pressure. Most measured compounds of Cu, Ni, Fe and Co give out more heat than is calculated, so a positive heat needn't mean that one doesn't form. The rivals are the elements and a list of binary compounds, calculated in the same way, with no solid solutions or ternary compounds. Phonons aren't tested.", "volume_change_on_forming_from_the_solid_elements_percent": -6.85, "heat_of_formation_kJ_per_mole_of_atoms": -5.14, "energy_above_its_rivals_kJ_per_mole_of_atoms": 9.84, "rivals_lowest_mixture_by_shares_of_the_atoms": {"Cu": 0.115, "Sb": 0.115, "Cu3Al": 0.769}, "largest_move_of_an_atom_on_relaxing_angstrom": 0.52, "largest_strain_of_the_cells_shape_percent": 1.0, "passes_the_test_of_stability": false, "test_of_stability": "On relaxing, no atom moves by over 0.6 Å and the cell's shape strains by at most 12%. The crystal also lies at most 5 kJ for each mole of atoms above its rivals, or, if the compound without additives already lies above its own rivals, at most 5 kJ more than that.", "volume_cubic_angstrom_per_atom": 13.625, "density_g_per_cm3": 7.707, "structure_before_relaxing": {"cell_angstrom": [[8.9035, 0.0, 0.0], [0.0, 8.9035, 0.0], [0.0, 0.0, 8.9035]], "symbols": ["Al", "Al", "Sb", "Sb", "Al", "Al", "Al", "Al", "Sb", "Sb", "Al", "Al", "Al", "Al", "Sb", "Sb", "Cu", "Cu", "Cu", "Cu", "Cu", "Cu", "Cu", "Cu", "Cu", "Cu", "Cu", "Cu", "Cu", "Cu", "Cu", "Cu", "Cu", "Cu", "Cu", "Cu", "Cu", "Cu", "Cu", "Cu", "Cu", "Cu", "Cu", "Cu", "Cu", "Cu", "Cu", "Cu", "Cu", "Cu", "Cu", "Cu"], "fractional_positions": [[0.12504, 0.12504, 0.12504], [0.87496, 0.12504, 0.87496], [0.87496, 0.87496, 0.12504], [0.12504, 0.87496, 0.87496], [0.811, 0.46786, 0.189], [0.46786, 0.811, 0.189], [0.811, 0.53214, 0.811], [0.53214, 0.811, 0.811], [0.189, 0.811, 0.46786], [0.811, 0.189, 0.46786], [0.53214, 0.189, 0.189], [0.46786, 0.189, 0.811], [0.189, 0.46786, 0.811], [0.189, 0.53214, 0.189], [0.811, 0.811, 0.53214], [0.189, 0.189, 0.53214], [0.32449, 0.67551, 0.67551], [0.64387, 0.0, 0.0], [0.0, 0.0, 0.35613], [0.0, 0.0, 0.64387], [0.0, 0.64387, 0.0], [0.0, 0.35613, 0.0], [0.85351, 0.5, 0.5], [0.14649, 0.5, 0.5], [0.5, 0.5, 0.85351], [0.5, 0.5, 0.14649], [0.35613, 0.0, 0.0], [0.5, 0.85351, 0.5], [0.31906, 0.31906, 0.02731], [0.68094, 0.02731, 0.68094], [0.68094, 0.97269, 0.31906], [0.97269, 0.68094, 0.31906], [0.02731, 0.68094, 0.68094], [0.31906, 0.68094, 0.97269], [0.68094, 0.31906, 0.97269], [0.02731, 0.31906, 0.31906], [0.31906, 0.02731, 0.31906], [0.97269, 0.31906, 0.68094], [0.31906, 0.97269, 0.68094], [0.68094, 0.68094, 0.02731], [0.67551, 0.67551, 0.32449], [0.67551, 0.32449, 0.67551], [0.32449, 0.32449, 0.32449], [0.83104, 0.16896, 0.16896], [0.16896, 0.16896, 0.83104], [0.16896, 0.83104, 0.16896], [0.83104, 0.83104, 0.83104], [0.60589, 0.39411, 0.39411], [0.39411, 0.39411, 0.60589], [0.39411, 0.60589, 0.39411], [0.60589, 0.60589, 0.60589], [0.5, 0.14649, 0.5]]}, "structure_after_relaxing": {"cell_angstrom": [[8.9064, -0.0, -0.0872], [-0.0, 8.9168, 0.0], [-0.0878, 0.0, 8.9219]], "symbols": ["Al", "Al", "Sb", "Sb", "Al", "Al", "Al", "Al", "Sb", "Sb", "Al", "Al", "Al", "Al", "Sb", "Sb", "Cu", "Cu", "Cu", "Cu", "Cu", "Cu", "Cu", "Cu", "Cu", "Cu", "Cu", "Cu", "Cu", "Cu", "Cu", "Cu", "Cu", "Cu", "Cu", "Cu", "Cu", "Cu", "Cu", "Cu", "Cu", "Cu", "Cu", "Cu", "Cu", "Cu", "Cu", "Cu", "Cu", "Cu", "Cu", "Cu"], "fractional_positions": [[0.13525, 0.14309, 0.1231], [0.86475, 0.14309, 0.8769], [0.8643, 0.86811, 0.16089], [0.1357, 0.86811, 0.83911], [0.78819, 0.45384, 0.19196], [0.4499, 0.78829, 0.19189], [0.79223, 0.53937, 0.82026], [0.5501, 0.78829, 0.80811], [0.19471, 0.79282, 0.44315], [0.79453, 0.19281, 0.45258], [0.53584, 0.20852, 0.18065], [0.46416, 0.20852, 0.81935], [0.21181, 0.45384, 0.80804], [0.20777, 0.53937, 0.17974], [0.80529, 0.79282, 0.55685], [0.20547, 0.19281, 0.54742], [0.32901, 0.67043, 0.67734], [0.6396, 0.01406, -0.00459], [0.03991, 0.04086, 0.35275], [-0.03991, 0.04086, 0.64725], [0.0, 0.64312, 0.0], [0.0, 0.36595, 0.0], [0.85112, 0.49071, 0.49861], [0.14888, 0.49071, 0.50139], [0.50102, 0.49849, 0.85175], [0.49898, 0.49849, 0.14825], [0.3604, 0.01406, 0.00459], [0.5, 0.84584, 0.5], [0.32079, 0.324, 0.02732], [0.65864, 0.02859, 0.70932], [0.62706, 0.97624, 0.29478], [0.97789, 0.62761, 0.29637], [0.02211, 0.62761, 0.70363], [0.32985, 0.67356, 0.96748], [0.67921, 0.324, 0.97268], [0.0301, 0.34393, 0.29352], [0.34136, 0.02859, 0.29068], [0.9699, 0.34393, 0.70648], [0.37294, 0.97624, 0.70522], [0.67015, 0.67356, 0.03252], [0.67099, 0.67043, 0.32266], [0.67441, 0.32524, 0.68434], [0.32559, 0.32524, 0.31566], [0.84056, 0.17095, 0.15411], [0.15944, 0.17095, 0.84589], [0.17232, 0.83869, 0.1404], [0.82768, 0.83869, 0.8596], [0.59461, 0.39881, 0.39836], [0.40539, 0.39881, 0.60164], [0.40081, 0.59266, 0.39779], [0.59919, 0.59266, 0.60221], [0.5, 0.14171, 0.5]]}, "additives_sites": "One ordered arrangement, the lowest that the learned potential PET-MAD found on relaxing candidates. It also gave the starting volume.", "unused_percentage": "Where the design's additive is \"none\", nothing is added, and the percentage beside it has no effect.", "run_times": ["search of arrangements with the learned potential PET-MAD (52 atoms): 217 s on 16 vCPUs (AMD EPYC).", "r²SCAN relaxation of the cell (52 atoms): 4,937 s on 16 vCPUs (Intel Xeon).", "r²SCAN relaxation of the cell (52 atoms): 2,530 s on 60 vCPUs (Intel Xeon).", "r²SCAN bands in the DFT code (52 atoms): 199 s on 60 vCPUs (Intel Xeon)."]}